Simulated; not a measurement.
{"material": "amorphous Ti₀.₈Ga₀.₂O₁.₉ on GaN", "family": "amorphous insulators on GaN and silicon carbide", "design": {"channel": "GaN", "host": "Ti", "guest": "Ga", "share": 0.2, "nitrogen": 0}, "what": "one periodic stack of amorphous Ti₀.₈Ga₀.₂O₁.₉ and GaN(0001), with two interfaces", "formula": "Ga128Ti32H18N120O85", "method": "Quenched from the melt with the learned potential PET-MAD, and partly relaxed in r²SCAN with the channel's inner planes held. The barriers use this stack's line-up, HSE06 edges for the channel, and dielectric-dependent PBE0 edges for the vibrating glass. The channel is two mirrored halves, whose backs are capped with hydrogen and face each other across a gap.", "check_against_measurements": {"summary": "Barriers for holes were compared with 18 photoemission values from three groups, mostly of simple oxides on GaN. A change of insulator within one group's values was 0.63 eV off, against 1.03 eV for predicting no change, but among the metal oxides alone it was hardly better than predicting no change. Barriers for electrons failed the same check (1.6 eV off, no better than no change), and oxynitrides, the interface's own dipole and the other properties are unchecked.", "properties": {"barrier for holes": {"bar": "missed, with an error in a change of 0.63 eV, where 0.5 was allowed and predicting no change gives 1.03", "least_change_taken_as_resolved": "0.65 eV"}}, "failed": {"barrier for electrons": "an error in a change of 1.63 eV, against a bar of 0.50 and 1.60 for predicting no change"}}, "known_limit": "Against 12 measured cases on GaN and SiC, ten of this method's conduction edges were within about 0.8 eV, as often high as low. MgO's was about 3 eV too low, and that of an oxide of Al and Ti 1.5 eV too high. So a change in the barrier for electrons between insulators was no better than predicting none.", "caveats": ["By our own rule, a cell is partly crystallised if its cations' strongest Bragg peak is over half a perfect crystal's. Glassy ones have 0.15 to 0.4 of it, and some lie between.", "The hybrid's gaps of these glasses can miss those of real films by about 2 eV either way. Silica's is 9.9 eV against a measured 8.9 (Afanas'ev and Stesmans, 2000), and MgO's barriers on GaN are 2.3 eV for holes and 0.1 for electrons, against a measured 1.2 and 2.8 (Supardan and colleagues, 2019)."], "against_photoemission": "This very pair wasn't compared. In the check's TiO₂ on GaN, the insulator's conduction edge over the channel's valence edge is 0.53 eV above one group's measured value, and the barrier for holes is 0.34 eV above one group's measured value. This design may miss by another amount.", "quench_ps": 13.8, "partly_crystallised": false, "strongest_bragg_peak_of_the_cations": 0.178, "barriers_ev": {"electrons": 0.616, "holes": 1.064}, "r2scan_gap_at_one_k_point_ev": 2.367, "largest_force_left_ev_angstrom": 0.134, "structure_from_learned_potential": {"lattice_angstrom": [[9.567, 5.524, 0.0], [-9.567, 5.524, 0.0], [0.0, 0.0, 45.908]], "sites_fractional": [["Ga", 0.9936, 0.4986, 0.611], ["Ga", 0.1622, 0.83, 0.6108], ["Ga", 0.9937, 0.9987, 0.61], ["Ga", 0.1588, 0.3286, 0.6124], ["Ga", 0.3215, 0.6606, 0.6117], ["Ga", 0.3272, 0.1652, 0.6104], ["Ga", 0.4912, 0.4993, 0.6107], ["Ga", 0.657, 0.8309, 0.6127], ["Ga", 0.4952, 0.0001, 0.6089], ["Ga", 0.6615, 0.3296, 0.6101], ["Ga", 0.8246, 0.6624, 0.61], ["Ga", 0.8263, 0.1644, 0.6133], ["N", 0.1593, 0.6632, 0.5964], ["N", 0.3265, 0.9981, 0.5969], ["N", 0.161, 0.1656, 0.5967], ["N", 0.3227, 0.4956, 0.5967], ["N", 0.4896, 0.8282, 0.598], ["N", 0.4959, 0.3335, 0.5977], ["N", 0.6589, 0.6664, 0.5976], ["N", 0.8236, 0.9965, 0.5979], ["N", 0.6651, 0.1658, 0.5961], ["N", 0.8277, 0.4972, 0.5963], ["N", 0.9944, 0.8309, 0.5981], ["N", 0.9935, 0.3306, 0.5984], ["Ga", 0.166, 0.6659, 0.5544], ["Ga", 0.3323, 0.9997, 0.5544], ["Ga", 0.1661, 0.1673, 0.5545], ["Ga", 0.3313, 0.4992, 0.5547], ["Ga", 0.4986, 0.8319, 0.555], ["Ga", 0.4998, 0.3337, 0.5548], ["Ga", 0.6655, 0.667, 0.5548], ["Ga", 0.8313, 0.9997, 0.5552], ["Ga", 0.6678, 0.1671, 0.5542], ["Ga", 0.8331, 0.4995, 0.5543], ["Ga", 0.9996, 0.8331, 0.5548], ["Ga", 0.9992, 0.3328, 0.5554], ["N", 0.0, 0.5, 0.5407], ["N", 0.1667, 0.8333, 0.5407], ["N", 0.0, 0.0, 0.5407], ["N", 0.1667, 0.3333, 0.5407], ["N", 0.3333, 0.6667, 0.5407], ["N", 0.3333, 0.1667, 0.5407], ["N", 0.5, 0.5, 0.5407], ["N", 0.6667, 0.8333, 0.5407], ["N", 0.5, 0.0, 0.5407], ["N", 0.6667, 0.3333, 0.5407], ["N", 0.8333, 0.6667, 0.5407], ["N", 0.8333, 0.1667, 0.5407], ["Ga", 0.0, 0.5, 0.498], ["Ga", 0.1667, 0.8333, 0.498], ["Ga", 0.0, 0.0, 0.498], ["Ga", 0.1667, 0.3333, 0.498], ["Ga", 0.3333, 0.6667, 0.498], ["Ga", 0.3333, 0.1667, 0.498], ["Ga", 0.5, 0.5, 0.498], ["Ga", 0.6667, 0.8333, 0.498], ["Ga", 0.5, 0.0, 0.498], ["Ga", 0.6667, 0.3333, 0.498], ["Ga", 0.8333, 0.6667, 0.498], ["Ga", 0.8333, 0.1667, 0.498], ["N", 0.1667, 0.6667, 0.4841], ["N", 0.3333, 1.0, 0.4841], ["N", 0.1667, 0.1667, 0.4841], ["N", 0.3333, 0.5, 0.4841], ["N", 0.5, 0.8333, 0.4841], ["N", 0.5, 0.3333, 0.4841], ["N", 0.6667, 0.6667, 0.4841], ["N", 0.8333, 1.0, 0.4841], ["N", 0.6667, 0.1667, 0.4841], ["N", 0.8333, 0.5, 0.4841], ["N", 0.0, 0.8333, 0.4841], ["N", 1.0, 0.3333, 0.4841], ["Ga", 0.1667, 0.6667, 0.4415], ["Ga", 0.3333, 1.0, 0.4415], ["Ga", 0.1667, 0.1667, 0.4415], ["Ga", 0.3333, 0.5, 0.4415], ["Ga", 0.5, 0.8333, 0.4415], ["Ga", 0.5, 0.3333, 0.4415], ["Ga", 0.6667, 0.6667, 0.4415], ["Ga", 0.8333, 1.0, 0.4415], ["Ga", 0.6667, 0.1667, 0.4415], ["Ga", 0.8333, 0.5, 0.4415], ["Ga", 0.0, 0.8333, 0.4415], ["Ga", 1.0, 0.3333, 0.4415], ["N", 0.0, 0.5, 0.4275], ["N", 0.1667, 0.8333, 0.4275], ["N", 0.0, 0.0, 0.4275], ["N", 0.1667, 0.3333, 0.4275], ["N", 0.3333, 0.6667, 0.4275], ["N", 0.3333, 0.1667, 0.4275], ["N", 0.5, 0.5, 0.4275], ["N", 0.6667, 0.8333, 0.4275], ["N", 0.5, 0.0, 0.4275], ["N", 0.6667, 0.3333, 0.4275], ["N", 0.8333, 0.6667, 0.4275], ["N", 0.8333, 0.1667, 0.4275], ["Ga", 0.0, 0.5, 0.3849], ["Ga", 0.1667, 0.8333, 0.3849], ["Ga", 0.0, 0.0, 0.3849], ["Ga", 0.1667, 0.3333, 0.3849], ["Ga", 0.3333, 0.6667, 0.3849], ["Ga", 0.3333, 0.1667, 0.3849], ["Ga", 0.5, 0.5, 0.3849], ["Ga", 0.6667, 0.8333, 0.3849], ["Ga", 0.5, 0.0, 0.3849], ["Ga", 0.6667, 0.3333, 0.3849], ["Ga", 0.8333, 0.6667, 0.3849], ["Ga", 0.8333, 0.1667, 0.3849], ["N", 0.1667, 0.6667, 0.3709], ["N", 0.3333, 1.0, 0.3709], ["N", 0.1667, 0.1667, 0.3709], ["N", 0.3333, 0.5, 0.3709], ["N", 0.5, 0.8333, 0.3709], ["N", 0.5, 0.3333, 0.3709], ["N", 0.6667, 0.6667, 0.3709], ["N", 0.8333, 1.0, 0.3709], ["N", 0.6667, 0.1667, 0.3709], ["N", 0.8333, 0.5, 0.3709], ["N", 0.0, 0.8333, 0.3709], ["N", 1.0, 0.3333, 0.3709], ["H", 0.3333, 1.0, 0.3487], ["H", 0.1667, 0.1667, 0.3487], ["H", 0.3333, 0.5, 0.3487], ["H", 0.5, 0.8333, 0.3487], ["H", 0.6667, 0.6667, 0.3487], ["H", 0.6667, 0.1667, 0.3487], ["H", 0.8333, 0.5, 0.3487], ["H", 0.0, 0.8333, 0.3487], ["H", 1.0, 0.3333, 0.3487], ["Ga", 0.0012, 0.4993, 0.9999], ["Ga", 0.1696, 0.8353, 0.0002], ["Ga", 0.0043, 0.0033, 0.0007], ["Ga", 0.1696, 0.3344, 0.9996], ["Ga", 0.3311, 0.6654, 1.0], ["Ga", 0.3381, 0.1725, 0.9991], ["Ga", 0.5032, 0.5035, 0.0023], ["Ga", 0.6691, 0.8332, 0.0002], ["Ga", 0.5027, 0.9986, 0.9992], ["Ga", 0.6687, 0.334, 0.0007], ["Ga", 0.8349, 0.6657, 1.0], ["Ga", 0.835, 0.1644, 0.9989], ["N", 0.1651, 0.6667, 0.0144], ["N", 0.3383, 0.0044, 0.0132], ["N", 0.1722, 0.1702, 0.0143], ["N", 0.3341, 0.5022, 0.0147], ["N", 0.5007, 0.8314, 0.0134], ["N", 0.5046, 0.3367, 0.0148], ["N", 0.6705, 0.6697, 0.0147], ["N", 0.8338, 0.9997, 0.014], ["N", 0.6684, 0.1641, 0.0136], ["N", 0.836, 0.5004, 0.014], ["N", 0.0022, 0.8343, 0.0134], ["N", 0.0007, 0.3305, 0.0134], ["Ga", 0.1663, 0.6665, 0.0565], ["Ga", 0.3345, 0.0012, 0.056], ["Ga", 0.1681, 0.1677, 0.0564], ["Ga", 0.333, 0.5003, 0.0567], ["Ga", 0.5, 0.833, 0.0562], ["Ga", 0.5005, 0.3334, 0.0568], ["Ga", 0.6674, 0.6674, 0.0568], ["Ga", 0.8333, 0.0003, 0.0564], ["Ga", 0.667, 0.166, 0.0562], ["Ga", 0.8338, 0.5001, 0.0564], ["Ga", 0.0004, 0.8334, 0.0562], ["Ga", 0.0001, 0.3326, 0.0561], ["N", 0.0, 0.5, 0.0705], ["N", 0.1667, 0.8333, 0.0705], ["N", 0.0, 0.0, 0.0705], ["N", 0.1667, 0.3333, 0.0705], ["N", 0.3333, 0.6667, 0.0705], ["N", 0.3333, 0.1667, 0.0705], ["N", 0.5, 0.5, 0.0705], ["N", 0.6667, 0.8333, 0.0705], ["N", 0.5, 0.0, 0.0705], ["N", 0.6667, 0.3333, 0.0705], ["N", 0.8333, 0.6667, 0.0705], ["N", 0.8333, 0.1667, 0.0705], ["Ga", 0.0, 0.5, 0.1131], ["Ga", 0.1667, 0.8333, 0.1131], ["Ga", 0.0, 0.0, 0.1131], ["Ga", 0.1667, 0.3333, 0.1131], ["Ga", 0.3333, 0.6667, 0.1131], ["Ga", 0.3333, 0.1667, 0.1131], ["Ga", 0.5, 0.5, 0.1131], ["Ga", 0.6667, 0.8333, 0.1131], ["Ga", 0.5, 0.0, 0.1131], ["Ga", 0.6667, 0.3333, 0.1131], ["Ga", 0.8333, 0.6667, 0.1131], ["Ga", 0.8333, 0.1667, 0.1131], ["N", 0.1667, 0.6667, 0.1271], ["N", 0.3333, 1.0, 0.1271], ["N", 0.1667, 0.1667, 0.1271], ["N", 0.3333, 0.5, 0.1271], ["N", 0.5, 0.8333, 0.1271], ["N", 0.5, 0.3333, 0.1271], ["N", 0.6667, 0.6667, 0.1271], ["N", 0.8333, 1.0, 0.1271], ["N", 0.6667, 0.1667, 0.1271], ["N", 0.8333, 0.5, 0.1271], ["N", 0.0, 0.8333, 0.1271], ["N", 1.0, 0.3333, 0.1271], ["Ga", 0.1667, 0.6667, 0.1697], ["Ga", 0.3333, 1.0, 0.1697], ["Ga", 0.1667, 0.1667, 0.1697], ["Ga", 0.3333, 0.5, 0.1697], ["Ga", 0.5, 0.8333, 0.1697], ["Ga", 0.5, 0.3333, 0.1697], ["Ga", 0.6667, 0.6667, 0.1697], ["Ga", 0.8333, 1.0, 0.1697], ["Ga", 0.6667, 0.1667, 0.1697], ["Ga", 0.8333, 0.5, 0.1697], ["Ga", 0.0, 0.8333, 0.1697], ["Ga", 1.0, 0.3333, 0.1697], ["N", 0.0, 0.5, 0.1837], ["N", 0.1667, 0.8333, 0.1837], ["N", 0.0, 0.0, 0.1837], ["N", 0.1667, 0.3333, 0.1837], ["N", 0.3333, 0.6667, 0.1837], ["N", 0.3333, 0.1667, 0.1837], ["N", 0.5, 0.5, 0.1837], ["N", 0.6667, 0.8333, 0.1837], ["N", 0.5, 0.0, 0.1837], ["N", 0.6667, 0.3333, 0.1837], ["N", 0.8333, 0.6667, 0.1837], ["N", 0.8333, 0.1667, 0.1837], ["Ga", 0.0, 0.5, 0.2263], ["Ga", 0.1667, 0.8333, 0.2263], ["Ga", 0.0, 0.0, 0.2263], ["Ga", 0.1667, 0.3333, 0.2263], ["Ga", 0.3333, 0.6667, 0.2263], ["Ga", 0.3333, 0.1667, 0.2263], ["Ga", 0.5, 0.5, 0.2263], ["Ga", 0.6667, 0.8333, 0.2263], ["Ga", 0.5, 0.0, 0.2263], ["Ga", 0.6667, 0.3333, 0.2263], ["Ga", 0.8333, 0.6667, 0.2263], ["Ga", 0.8333, 0.1667, 0.2263], ["N", 0.1667, 0.6667, 0.2402], ["N", 0.3333, 1.0, 0.2402], ["N", 0.1667, 0.1667, 0.2402], ["N", 0.3333, 0.5, 0.2402], ["N", 0.5, 0.8333, 0.2402], ["N", 0.5, 0.3333, 0.2402], ["N", 0.6667, 0.6667, 0.2402], ["N", 0.8333, 1.0, 0.2402], ["N", 0.6667, 0.1667, 0.2402], ["N", 0.8333, 0.5, 0.2402], ["N", 0.0, 0.8333, 0.2402], ["N", 1.0, 0.3333, 0.2402], ["H", 0.3333, 1.0, 0.2625], ["H", 0.1667, 0.1667, 0.2625], ["H", 0.3333, 0.5, 0.2625], ["H", 0.5, 0.8333, 0.2625], ["H", 0.6667, 0.6667, 0.2625], ["H", 0.6667, 0.1667, 0.2625], ["H", 0.8333, 0.5, 0.2625], ["H", 0.0, 0.8333, 0.2625], ["H", 1.0, 0.3333, 0.2625], ["O", 0.6499, 0.2514, 0.8199], ["Ti", 0.8249, 0.3053, 0.9368], ["Ti", 0.3757, 0.9585, 0.7131], ["O", 0.8996, 0.4148, 0.75], ["Ga", 0.6243, 0.947, 0.9354], ["O", 0.4701, 0.3342, 0.9139], ["O", 0.0746, 0.7986, 0.781], ["O", 0.5938, 0.291, 0.7526], ["O", 0.6848, 0.4921, 0.7034], ["O", 0.9785, 0.5144, 0.6517], ["O", 0.8241, 0.1533, 0.957], ["O", 0.2113, 0.5623, 0.8182], ["O", 0.0476, 0.1747, 0.9068], ["Ti", 0.2349, 0.0102, 0.7768], ["Ga", 0.9658, 0.3735, 0.7162], ["O", 0.5618, 0.9714, 0.6991], ["Ti", 0.3051, 0.4854, 0.6713], ["O", 0.1887, 0.6752, 0.9146], ["Ti", 0.9872, 0.6027, 0.7727], ["Ti", 0.7416, 0.4098, 0.7334], ["O", 0.419, 0.8418, 0.8129], ["Ti", 0.5615, 0.4239, 0.8789], ["O", 0.9086, 0.5169, 0.8063], ["O", 0.3693, 0.2199, 0.9601], ["O", 0.8342, 0.6013, 0.7498], ["O", 0.4803, 0.2374, 0.8644], ["O", 0.4847, 0.8022, 0.9128], ["Ti", 0.31, 0.8313, 0.9364], ["O", 0.8321, 0.1666, 0.6545], ["O", 0.5109, 0.4927, 0.7517], ["Ga", 0.56, 0.1913, 0.7843], ["Ga", 0.7586, 0.9756, 0.8681], ["Ti", 0.5235, 0.5215, 0.7141], ["O", 0.375, 0.0301, 0.9153], ["O", 0.7011, 0.93, 0.7489], ["O", 0.2022, 0.3698, 0.9598], ["O", 0.5235, 0.0442, 0.6474], ["O", 0.5992, 0.0483, 0.7868], ["O", 0.6683, 0.8372, 0.8042], ["Ti", 0.1508, 0.2298, 0.7377], ["Ti", 0.3454, 0.0756, 0.8776], ["Ti", 0.8116, 0.4957, 0.6691], ["O", 0.4886, 0.1599, 0.6972], ["O", 0.6786, 0.2316, 0.9138], ["O", 0.1005, 0.0061, 0.8111], ["Ti", 0.276, 0.6204, 0.734], ["Ti", 0.1183, 0.1453, 0.8382], ["Ga", 0.0084, 0.8095, 0.819], ["O", 0.3244, 0.5045, 0.9143], ["O", 0.9896, 0.0225, 0.6494], ["O", 0.9964, 0.4745, 0.9599], ["O", 0.9342, 0.8777, 0.7316], ["O", 0.9671, 0.2112, 0.7151], ["O", 0.2987, 0.6697, 0.9604], ["O", 0.6821, 0.8398, 0.9586], ["O", 0.1474, 0.6191, 0.7576], ["Ti", 0.6456, 0.6985, 0.828], ["Ti", 0.9295, 0.0462, 0.9301], ["O", 0.2378, 0.4225, 0.7495], ["O", 0.6103, 0.608, 0.9067], ["Ti", 0.5631, 0.87, 0.7791], ["O", 0.1318, 0.1449, 0.7005], ["O", 0.3677, 0.9483, 0.8564], ["O", 0.3455, 0.6479, 0.8631], ["O", 0.3832, 0.0924, 0.8014], ["Ti", 0.159, 0.5205, 0.9349], ["O", 0.5012, 0.52, 0.9621], ["Ti", 0.6289, 0.8431, 0.6903], ["Ti", 0.1389, 0.668, 0.6752], ["Ti", 0.3648, 0.3893, 0.9411], ["Ti", 0.8073, 0.3966, 0.8377], ["O", 0.4282, 0.7302, 0.7559], ["O", 0.6806, 0.3255, 0.6506], ["O", 0.4792, 0.5083, 0.8592], ["O", 0.7315, 0.471, 0.864], ["O", 0.4243, 0.6192, 0.7021], ["O", 0.4422, 0.5038, 0.6491], ["Ti", 0.9771, 0.141, 0.6725], ["Ti", 0.3095, 0.1633, 0.6873], ["O", 0.9624, 0.6478, 0.6957], ["O", 0.8149, 0.979, 0.694], ["O", 0.6245, 0.8222, 0.6527], ["O", 0.6747, 0.3158, 0.9612], ["O", 0.2775, 0.7605, 0.7059], ["O", 0.2599, 0.3197, 0.8099], ["Ti", 0.8706, 0.0086, 0.7346], ["O", 0.8712, 0.8626, 0.9169], ["O", 0.5013, 0.9759, 0.958], ["O", 0.1697, 0.7991, 0.6502], ["O", 0.0161, 0.043, 0.9625], ["O", 0.6484, 0.0336, 0.8503], ["O", 0.7621, 0.0261, 0.9071], ["O", 0.1143, 0.7489, 0.8388], ["O", 0.371, 0.362, 0.6989], ["Ti", 0.6273, 0.1497, 0.6754], ["O", 0.6454, 0.785, 0.8629], ["O", 0.9012, 0.3302, 0.8556], ["O", 0.819, 0.7243, 0.8249], ["O", 0.2382, 0.9777, 0.6981], ["O", 0.1682, 0.3335, 0.8576], ["O", 0.9933, 0.3787, 0.9123], ["Ga", 0.0066, 0.2794, 0.8795], ["O", 0.7891, 0.6183, 0.649], ["Ti", 0.3021, 0.481, 0.8357], ["Ti", 0.8514, 0.7092, 0.7168], ["Ga", 0.5113, 0.2081, 0.9354], ["O", 0.1427, 0.3193, 0.6541], ["O", 0.6849, 0.7135, 0.7073], ["Ti", 0.4703, 0.6553, 0.892], ["O", 0.8123, 0.6561, 0.9604], ["O", 0.1364, 0.4996, 0.7009], ["O", 0.3415, 0.9658, 0.7512], ["O", 0.2006, 0.8513, 0.9606], ["O", 0.9383, 0.0856, 0.8525], ["O", 0.0046, 0.1231, 0.761], ["O", 0.3165, 0.1682, 0.6498], ["Ga", 0.3685, 0.4399, 0.7789], ["Ti", 0.7335, 0.7203, 0.9361], ["O", 0.4683, 0.5722, 0.8077], ["Ti", 0.5192, 0.0297, 0.8295], ["Ti", 0.2672, 0.73, 0.8371], ["O", 0.7912, 0.3321, 0.6998], ["O", 0.1912, 0.0862, 0.8655], ["O", 0.2708, 0.619, 0.6516], ["O", 0.2546, 0.159, 0.7554]]}, "structure_after_r2scan": {"lattice_angstrom": [[9.567, 5.524, 0.0], [-9.567, 5.524, 0.0], [0.0, 0.0, 45.908]], "sites_fractional": [["Ga", 0.9958, 0.4988, 0.611], ["Ga", 0.1644, 0.83, 0.6112], ["Ga", 0.9959, 0.9989, 0.6101], ["Ga", 0.1612, 0.3291, 0.6124], ["Ga", 0.3236, 0.6607, 0.6116], ["Ga", 0.3291, 0.1651, 0.6104], ["Ga", 0.4933, 0.4993, 0.6108], ["Ga", 0.6595, 0.8312, 0.6128], ["Ga", 0.4975, 0.0005, 0.6092], ["Ga", 0.664, 0.3295, 0.6102], ["Ga", 0.8264, 0.6621, 0.6103], ["Ga", 0.8292, 0.1645, 0.6134], ["N", 0.1613, 0.6634, 0.5965], ["N", 0.3288, 0.9981, 0.597], ["N", 0.1633, 0.166, 0.5968], ["N", 0.325, 0.4959, 0.5967], ["N", 0.492, 0.8286, 0.5981], ["N", 0.4981, 0.3336, 0.5978], ["N", 0.661, 0.6665, 0.5976], ["N", 0.8261, 0.9968, 0.5979], ["N", 0.6673, 0.1658, 0.5963], ["N", 0.8297, 0.4973, 0.5963], ["N", 0.9964, 0.8307, 0.5982], ["N", 0.9957, 0.3309, 0.5984], ["Ga", 0.1661, 0.666, 0.5545], ["Ga", 0.3325, 0.9997, 0.5545], ["Ga", 0.1664, 0.1674, 0.5545], ["Ga", 0.3315, 0.4993, 0.5547], ["Ga", 0.4988, 0.8321, 0.5551], ["Ga", 0.5002, 0.3338, 0.5548], ["Ga", 0.6658, 0.6671, 0.5549], ["Ga", 0.8317, 0.9999, 0.5552], ["Ga", 0.668, 0.1671, 0.5544], ["Ga", 0.8333, 0.4996, 0.5544], ["Ga", 0.9998, 0.833, 0.555], ["Ga", 0.9994, 0.3329, 0.5554], ["N", 0.0, 0.5, 0.5407], ["N", 0.1667, 0.8333, 0.5407], ["N", 0.0, 0.0, 0.5407], ["N", 0.1667, 0.3333, 0.5407], ["N", 0.3333, 0.6667, 0.5407], ["N", 0.3333, 0.1667, 0.5407], ["N", 0.5, 0.5, 0.5407], ["N", 0.6667, 0.8333, 0.5407], ["N", 0.5, 0.0, 0.5407], ["N", 0.6667, 0.3333, 0.5407], ["N", 0.8333, 0.6667, 0.5407], ["N", 0.8333, 0.1667, 0.5407], ["Ga", 0.0, 0.5, 0.498], ["Ga", 0.1667, 0.8333, 0.498], ["Ga", 0.0, 0.0, 0.498], ["Ga", 0.1667, 0.3333, 0.498], ["Ga", 0.3333, 0.6667, 0.498], ["Ga", 0.3333, 0.1667, 0.498], ["Ga", 0.5, 0.5, 0.498], ["Ga", 0.6667, 0.8333, 0.498], ["Ga", 0.5, 0.0, 0.498], ["Ga", 0.6667, 0.3333, 0.498], ["Ga", 0.8333, 0.6667, 0.498], ["Ga", 0.8333, 0.1667, 0.498], ["N", 0.1667, 0.6667, 0.4841], ["N", 0.3333, 1.0, 0.4841], ["N", 0.1667, 0.1667, 0.4841], ["N", 0.3333, 0.5, 0.4841], ["N", 0.5, 0.8333, 0.4841], ["N", 0.5, 0.3333, 0.4841], ["N", 0.6667, 0.6667, 0.4841], ["N", 0.8333, 1.0, 0.4841], ["N", 0.6667, 0.1667, 0.4841], ["N", 0.8333, 0.5, 0.4841], ["N", 0.0, 0.8333, 0.4841], ["N", 1.0, 0.3333, 0.4841], ["Ga", 0.1667, 0.6667, 0.4415], ["Ga", 0.3333, 1.0, 0.4415], ["Ga", 0.1667, 0.1667, 0.4415], ["Ga", 0.3333, 0.5, 0.4415], ["Ga", 0.5, 0.8333, 0.4415], ["Ga", 0.5, 0.3333, 0.4415], ["Ga", 0.6667, 0.6667, 0.4415], ["Ga", 0.8333, 1.0, 0.4415], ["Ga", 0.6667, 0.1667, 0.4415], ["Ga", 0.8333, 0.5, 0.4415], ["Ga", 0.0, 0.8333, 0.4415], ["Ga", 1.0, 0.3333, 0.4415], ["N", 0.0, 0.5, 0.4275], ["N", 0.1667, 0.8333, 0.4275], ["N", 0.0, 0.0, 0.4275], ["N", 0.1667, 0.3333, 0.4275], ["N", 0.3333, 0.6667, 0.4275], ["N", 0.3333, 0.1667, 0.4275], ["N", 0.5, 0.5, 0.4275], ["N", 0.6667, 0.8333, 0.4275], ["N", 0.5, 0.0, 0.4275], ["N", 0.6667, 0.3333, 0.4275], ["N", 0.8333, 0.6667, 0.4275], ["N", 0.8333, 0.1667, 0.4275], ["Ga", 0.0, 0.5, 0.3849], ["Ga", 0.1667, 0.8333, 0.3849], ["Ga", 0.0, 0.0, 0.3849], ["Ga", 0.1667, 0.3333, 0.3849], ["Ga", 0.3333, 0.6667, 0.3849], ["Ga", 0.3333, 0.1667, 0.3849], ["Ga", 0.5, 0.5, 0.3849], ["Ga", 0.6667, 0.8333, 0.3849], ["Ga", 0.5, 0.0, 0.3849], ["Ga", 0.6667, 0.3333, 0.3849], ["Ga", 0.8333, 0.6667, 0.3849], ["Ga", 0.8333, 0.1667, 0.3849], ["N", 0.1667, 0.6667, 0.3709], ["N", 0.3333, 1.0, 0.3709], ["N", 0.1667, 0.1667, 0.3709], ["N", 0.3333, 0.5, 0.3709], ["N", 0.5, 0.8333, 0.3709], ["N", 0.5, 0.3333, 0.3709], ["N", 0.6667, 0.6667, 0.3709], ["N", 0.8333, 1.0, 0.3709], ["N", 0.6667, 0.1667, 0.3709], ["N", 0.8333, 0.5, 0.3709], ["N", 0.0, 0.8333, 0.3709], ["N", 1.0, 0.3333, 0.3709], ["H", 0.3333, 1.0, 0.3487], ["H", 0.1667, 0.1667, 0.3487], ["H", 0.3333, 0.5, 0.3487], ["H", 0.5, 0.8333, 0.3487], ["H", 0.6667, 0.6667, 0.3487], ["H", 0.6667, 0.1667, 0.3487], ["H", 0.8333, 0.5, 0.3487], ["H", 0.0, 0.8333, 0.3487], ["H", 1.0, 0.3333, 0.3487], ["Ga", 0.0033, 0.5007, 0.9996], ["Ga", 0.1718, 0.8369, 1.0], ["Ga", 0.0064, 0.0057, 0.0009], ["Ga", 0.1719, 0.3362, 0.9995], ["Ga", 0.3336, 0.667, 0.0003], ["Ga", 0.3401, 0.1741, 0.9991], ["Ga", 0.5047, 0.5045, 0.0025], ["Ga", 0.6721, 0.8345, 0.0], ["Ga", 0.5051, 0.9998, 0.9992], ["Ga", 0.6706, 0.3348, 0.0005], ["Ga", 0.837, 0.667, 0.0], ["Ga", 0.8365, 0.1656, 0.999], ["N", 0.1673, 0.6683, 0.0142], ["N", 0.3406, 0.0057, 0.0129], ["N", 0.1745, 0.1723, 0.0143], ["N", 0.336, 0.5035, 0.0148], ["N", 0.5035, 0.8328, 0.0133], ["N", 0.5068, 0.3381, 0.0147], ["N", 0.6726, 0.671, 0.0145], ["N", 0.8359, 0.0014, 0.0141], ["N", 0.6703, 0.1654, 0.0136], ["N", 0.8379, 0.5015, 0.0138], ["N", 0.0045, 0.8361, 0.0132], ["N", 0.0025, 0.3319, 0.0132], ["Ga", 0.1664, 0.6667, 0.0565], ["Ga", 0.3348, 0.0014, 0.0559], ["Ga", 0.1683, 0.1681, 0.0564], ["Ga", 0.3331, 0.5004, 0.0568], ["Ga", 0.5004, 0.8332, 0.0562], ["Ga", 0.5007, 0.3335, 0.0567], ["Ga", 0.6677, 0.6676, 0.0568], ["Ga", 0.8334, 0.0005, 0.0564], ["Ga", 0.6671, 0.1661, 0.0562], ["Ga", 0.834, 0.5002, 0.0563], ["Ga", 0.0006, 0.8336, 0.0562], ["Ga", 0.0003, 0.3327, 0.056], ["N", 0.0, 0.5, 0.0705], ["N", 0.1667, 0.8333, 0.0705], ["N", 0.0, 0.0, 0.0705], ["N", 0.1667, 0.3333, 0.0705], ["N", 0.3333, 0.6667, 0.0705], ["N", 0.3333, 0.1667, 0.0705], ["N", 0.5, 0.5, 0.0705], ["N", 0.6667, 0.8333, 0.0705], ["N", 0.5, 0.0, 0.0705], ["N", 0.6667, 0.3333, 0.0705], ["N", 0.8333, 0.6667, 0.0705], ["N", 0.8333, 0.1667, 0.0705], ["Ga", 0.0, 0.5, 0.1131], ["Ga", 0.1667, 0.8333, 0.1131], ["Ga", 0.0, 0.0, 0.1131], ["Ga", 0.1667, 0.3333, 0.1131], ["Ga", 0.3333, 0.6667, 0.1131], ["Ga", 0.3333, 0.1667, 0.1131], ["Ga", 0.5, 0.5, 0.1131], ["Ga", 0.6667, 0.8333, 0.1131], ["Ga", 0.5, 0.0, 0.1131], ["Ga", 0.6667, 0.3333, 0.1131], ["Ga", 0.8333, 0.6667, 0.1131], ["Ga", 0.8333, 0.1667, 0.1131], ["N", 0.1667, 0.6667, 0.1271], ["N", 0.3333, 1.0, 0.1271], ["N", 0.1667, 0.1667, 0.1271], ["N", 0.3333, 0.5, 0.1271], ["N", 0.5, 0.8333, 0.1271], ["N", 0.5, 0.3333, 0.1271], ["N", 0.6667, 0.6667, 0.1271], ["N", 0.8333, 1.0, 0.1271], ["N", 0.6667, 0.1667, 0.1271], ["N", 0.8333, 0.5, 0.1271], ["N", 0.0, 0.8333, 0.1271], ["N", 1.0, 0.3333, 0.1271], ["Ga", 0.1667, 0.6667, 0.1697], ["Ga", 0.3333, 1.0, 0.1697], ["Ga", 0.1667, 0.1667, 0.1697], ["Ga", 0.3333, 0.5, 0.1697], ["Ga", 0.5, 0.8333, 0.1697], ["Ga", 0.5, 0.3333, 0.1697], ["Ga", 0.6667, 0.6667, 0.1697], ["Ga", 0.8333, 1.0, 0.1697], ["Ga", 0.6667, 0.1667, 0.1697], ["Ga", 0.8333, 0.5, 0.1697], ["Ga", 0.0, 0.8333, 0.1697], ["Ga", 1.0, 0.3333, 0.1697], ["N", 0.0, 0.5, 0.1837], ["N", 0.1667, 0.8333, 0.1837], ["N", 0.0, 0.0, 0.1837], ["N", 0.1667, 0.3333, 0.1837], ["N", 0.3333, 0.6667, 0.1837], ["N", 0.3333, 0.1667, 0.1837], ["N", 0.5, 0.5, 0.1837], ["N", 0.6667, 0.8333, 0.1837], ["N", 0.5, 0.0, 0.1837], ["N", 0.6667, 0.3333, 0.1837], ["N", 0.8333, 0.6667, 0.1837], ["N", 0.8333, 0.1667, 0.1837], ["Ga", 0.0, 0.5, 0.2263], ["Ga", 0.1667, 0.8333, 0.2263], ["Ga", 0.0, 0.0, 0.2263], ["Ga", 0.1667, 0.3333, 0.2263], ["Ga", 0.3333, 0.6667, 0.2263], ["Ga", 0.3333, 0.1667, 0.2263], ["Ga", 0.5, 0.5, 0.2263], ["Ga", 0.6667, 0.8333, 0.2263], ["Ga", 0.5, 0.0, 0.2263], ["Ga", 0.6667, 0.3333, 0.2263], ["Ga", 0.8333, 0.6667, 0.2263], ["Ga", 0.8333, 0.1667, 0.2263], ["N", 0.1667, 0.6667, 0.2402], ["N", 0.3333, 1.0, 0.2402], ["N", 0.1667, 0.1667, 0.2402], ["N", 0.3333, 0.5, 0.2402], ["N", 0.5, 0.8333, 0.2402], ["N", 0.5, 0.3333, 0.2402], ["N", 0.6667, 0.6667, 0.2402], ["N", 0.8333, 1.0, 0.2402], ["N", 0.6667, 0.1667, 0.2402], ["N", 0.8333, 0.5, 0.2402], ["N", 0.0, 0.8333, 0.2402], ["N", 1.0, 0.3333, 0.2402], ["H", 0.3333, 1.0, 0.2625], ["H", 0.1667, 0.1667, 0.2625], ["H", 0.3333, 0.5, 0.2625], ["H", 0.5, 0.8333, 0.2625], ["H", 0.6667, 0.6667, 0.2625], ["H", 0.6667, 0.1667, 0.2625], ["H", 0.8333, 0.5, 0.2625], ["H", 0.0, 0.8333, 0.2625], ["H", 1.0, 0.3333, 0.2625], ["O", 0.6564, 0.2481, 0.8204], ["Ti", 0.8327, 0.307, 0.9364], ["Ti", 0.3834, 0.9586, 0.7131], ["O", 0.9073, 0.4142, 0.75], ["Ga", 0.6367, 0.9549, 0.9356], ["O", 0.4826, 0.3421, 0.9146], ["O", 0.0831, 0.7972, 0.7807], ["O", 0.6014, 0.2928, 0.7532], ["O", 0.6948, 0.4934, 0.7034], ["O", 0.9847, 0.5145, 0.6517], ["O", 0.8245, 0.1525, 0.957], ["O", 0.2227, 0.5642, 0.818], ["O", 0.0631, 0.1788, 0.9069], ["Ti", 0.2432, 0.0105, 0.7766], ["Ga", 0.973, 0.3731, 0.7163], ["O", 0.5726, 0.9741, 0.6992], ["Ti", 0.3103, 0.4881, 0.671], ["O", 0.1983, 0.6757, 0.9145], ["Ti", 0.9954, 0.6013, 0.7729], ["Ti", 0.749, 0.4098, 0.7336], ["O", 0.4323, 0.8429, 0.8126], ["Ti", 0.5727, 0.428, 0.8792], ["O", 0.9154, 0.5151, 0.8067], ["O", 0.3712, 0.2214, 0.96], ["O", 0.8432, 0.6013, 0.7501], ["O", 0.488, 0.2419, 0.8651], ["O", 0.4982, 0.8053, 0.9131], ["Ti", 0.3167, 0.8297, 0.937], ["O", 0.839, 0.1668, 0.6545], ["O", 0.5221, 0.4946, 0.7515], ["Ga", 0.567, 0.1899, 0.7844], ["Ga", 0.7734, 0.9767, 0.868], ["Ti", 0.5318, 0.5221, 0.7139], ["O", 0.3846, 0.0366, 0.9153], ["O", 0.7082, 0.9296, 0.7479], ["O", 0.2058, 0.3724, 0.9597], ["O", 0.528, 0.0423, 0.6478], ["O", 0.6102, 0.0496, 0.7863], ["O", 0.6815, 0.8413, 0.8037], ["Ti", 0.16, 0.2301, 0.7378], ["Ti", 0.3552, 0.0769, 0.8773], ["Ti", 0.8178, 0.495, 0.669], ["O", 0.4975, 0.1609, 0.6973], ["O", 0.6875, 0.2355, 0.9134], ["O", 0.1107, 0.0079, 0.8101], ["Ti", 0.2845, 0.6201, 0.7338], ["Ti", 0.1322, 0.1498, 0.8371], ["Ga", 0.0202, 0.8121, 0.8186], ["O", 0.3323, 0.5072, 0.9142], ["O", 0.9986, 0.0255, 0.6494], ["O", 0.0013, 0.4752, 0.9597], ["O", 0.9437, 0.8769, 0.7315], ["O", 0.9736, 0.2107, 0.7154], ["O", 0.3061, 0.6712, 0.9605], ["O", 0.6928, 0.8441, 0.9584], ["O", 0.1551, 0.6175, 0.7574], ["Ti", 0.6581, 0.7024, 0.8275], ["Ti", 0.9406, 0.049, 0.9296], ["O", 0.249, 0.4231, 0.7497], ["O", 0.6212, 0.6142, 0.907], ["Ti", 0.5723, 0.8703, 0.7788], ["O", 0.141, 0.1482, 0.7005], ["O", 0.3838, 0.9532, 0.8562], ["O", 0.3597, 0.6524, 0.8625], ["O", 0.3903, 0.0915, 0.8012], ["Ti", 0.1654, 0.5199, 0.9348], ["O", 0.5028, 0.52, 0.9624], ["Ti", 0.6407, 0.8465, 0.6906], ["Ti", 0.1447, 0.6691, 0.6753], ["Ti", 0.369, 0.3896, 0.9412], ["Ti", 0.8152, 0.395, 0.8378], ["O", 0.4367, 0.7306, 0.7557], ["O", 0.6873, 0.3256, 0.6505], ["O", 0.4894, 0.5109, 0.8596], ["O", 0.7411, 0.4716, 0.8635], ["O", 0.4285, 0.6158, 0.7022], ["O", 0.4481, 0.5056, 0.6492], ["Ti", 0.9857, 0.1433, 0.6726], ["Ti", 0.32, 0.1649, 0.6874], ["O", 0.9713, 0.647, 0.696], ["O", 0.8268, 0.9801, 0.6938], ["O", 0.6331, 0.8249, 0.6529], ["O", 0.6774, 0.3145, 0.9611], ["O", 0.2846, 0.7604, 0.7056], ["O", 0.272, 0.3206, 0.8099], ["Ti", 0.8798, 0.008, 0.7347], ["O", 0.8842, 0.8673, 0.9161], ["O", 0.5067, 0.9747, 0.9581], ["O", 0.1748, 0.801, 0.6505], ["O", 0.0207, 0.0456, 0.9627], ["O", 0.6641, 0.035, 0.85], ["O", 0.7745, 0.0299, 0.9069], ["O", 0.1284, 0.7543, 0.8382], ["O", 0.3836, 0.3609, 0.6988], ["Ti", 0.6345, 0.1487, 0.6755], ["O", 0.6589, 0.7871, 0.8626], ["O", 0.9115, 0.3315, 0.8557], ["O", 0.8304, 0.7258, 0.8243], ["O", 0.2458, 0.9796, 0.6986], ["O", 0.1799, 0.3363, 0.8575], ["O", 0.0019, 0.3775, 0.9123], ["Ga", 0.0174, 0.2787, 0.8792], ["O", 0.7954, 0.6188, 0.6493], ["Ti", 0.3145, 0.4846, 0.836], ["Ti", 0.8599, 0.7083, 0.7169], ["Ga", 0.5171, 0.2116, 0.9354], ["O", 0.1489, 0.3214, 0.6539], ["O", 0.6929, 0.7142, 0.7071], ["Ti", 0.4799, 0.6572, 0.8924], ["O", 0.8196, 0.6601, 0.9603], ["O", 0.1436, 0.4988, 0.7009], ["O", 0.3505, 0.9648, 0.751], ["O", 0.2041, 0.8496, 0.9603], ["O", 0.9519, 0.0911, 0.8524], ["O", 0.0134, 0.1222, 0.7611], ["O", 0.3246, 0.1687, 0.6499], ["Ga", 0.3804, 0.4407, 0.7789], ["Ti", 0.7456, 0.7275, 0.9358], ["O", 0.4796, 0.5728, 0.8077], ["Ti", 0.5346, 0.0311, 0.8296], ["Ti", 0.2795, 0.7322, 0.8364], ["O", 0.7988, 0.3321, 0.6999], ["O", 0.2013, 0.0872, 0.8644], ["O", 0.2765, 0.6203, 0.6515], ["O", 0.2651, 0.1604, 0.7549]]}, "definitions": "The barrier for holes is the channel's valence edge less the insulator's, and that for electrons is the insulator's conduction edge less the channel's. By our own rule, the glass's valence edge passes over one filled level for every 20 anions, which in oxides usually puts it 0.2 to 0.7 eV under the highest, and with nitrogen can put it further. Its conduction edge passes over up to as many empty levels that are spread over fewer than ten atoms.", "run_times": ["r²SCAN and HSE06 on the channel's crystal (4 atoms): 11 s on 16 vCPUs (Intel Xeon).", "melt, quench and vibrations of the glass with PET-MAD, 6 runs (116 atoms): 2,723 to 2,980 s each on 4 vCPUs (AMD EPYC).", "r²SCAN relaxation of the glass in the DFT code, 6 runs (116 atoms): 163 to 1,344 s each on 16 vCPUs (AMD EPYC).", "levels of the glass in the DFT code, once with HSE06 and twice with dielectric-dependent PBE0, 6 runs (116 atoms): 419 to 991 s each on 16 vCPUs (AMD EPYC, Intel Xeon).", "melt and quench of the insulator on the channel with PET-MAD, 10 runs (293 atoms): 1,425 to 4,630 s each on 16 vCPUs (AMD EPYC).", "r²SCAN relaxation of the stack in the DFT code, 10 runs (383 atoms): 348 to 1,400 s each on 16 vCPUs (AMD EPYC, Intel Xeon)."]}